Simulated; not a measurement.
{"formula": "VO(AsO4)", "space_group": "P2_1/c", "property": "electric field gradients and quadrupole couplings", "method": {"name": "r²SCAN", "program": "dft", "known_error": "In our tests on 74 crystals, 83 quadrupole couplings of various elements lay typically 10% from the measured ones, and within 25% four times in five, though small ones can be far off."}, "notes": ["The gradients are for atoms at rest. Vzz is the tensor's principal value of largest size. A coupling is the size of eQVzz/h, for the isotope's tabulated quadrupole moment Q (Stone, IAEA, INDC(NDS)-0833, 2021). A site's number counts its element's sites in the structure's order.", "The remaining notes are on the crystal's structure and ground state.", "The crystal lies 7 meV per atom above another structure of this formula, one built by analogy with a form of VPO₅, in space group Cc.", "A real form can lie above another if it is made at high pressure or temperature. DFT can also misrank two forms, as r²SCAN puts rutile above anatase, and hcp Co above bcc.", "In our tests on thirteen oxides of pentavalent V, the gap in r²SCAN was from 13% narrower than the measured one to 30% wider, and more often wider."], "caution": "Some of these results are doubtful; see the notes after them.", "structure": {"cell": {"a": 6.329, "b": 8.477, "c": 8.95, "beta": 134.82}, "sites": [["V", "4e", 0.1228, 0.1769, 0.157], ["As", "4e", 0.3781, 0.7478, 0.8434], ["O", "4e", 0.1099, 0.14, 0.6408], ["O", "4e", 0.128, 0.6211, 0.64], ["O", "4e", 0.2163, 0.6344, 0.3905], ["O", "4e", 0.3514, 0.1388, 0.4414], ["O", "4e", 0.4638, 0.1358, 0.2084]], "relaxed_in": "r²SCAN", "starting_structure": "a measured one from the Crystallography Open Database"}, "values": {"sites": {"V": {"Vzz_1e21_V_per_m2": 1.37, "asymmetry": 0.09, "isotope": "51V", "quadrupole_coupling_size_MHz": 1.72, "highest_NQR_line_MHz": 0.368}, "As": {"Vzz_1e21_V_per_m2": -3.13, "asymmetry": 0.99, "isotope": "75As", "quadrupole_coupling_size_MHz": 23.6, "highest_NQR_line_MHz": 13.6}, "O1": {"Vzz_1e21_V_per_m2": -3.23, "asymmetry": 0.18, "isotope": "17O", "quadrupole_coupling_size_MHz": 2.0, "highest_NQR_line_MHz": 0.597}, "O2": {"Vzz_1e21_V_per_m2": 13.0, "asymmetry": 0.46, "isotope": "17O", "quadrupole_coupling_size_MHz": 8.07, "highest_NQR_line_MHz": 2.33}, "O3": {"Vzz_1e21_V_per_m2": 13.4, "asymmetry": 0.26, "isotope": "17O", "quadrupole_coupling_size_MHz": 8.26, "highest_NQR_line_MHz": 2.45}, "O4": {"Vzz_1e21_V_per_m2": 12.9, "asymmetry": 0.25, "isotope": "17O", "quadrupole_coupling_size_MHz": 8.02, "highest_NQR_line_MHz": 2.38}, "O5": {"Vzz_1e21_V_per_m2": 13.0, "asymmetry": 0.16, "isotope": "17O", "quadrupole_coupling_size_MHz": 8.04, "highest_NQR_line_MHz": 2.4}}}, "ground_state": {"method": "r²SCAN", "program": "dft", "energy_above_hull_meV_per_atom": 7, "magnetic_order": "none"}, "notes_on_the_results": {"notes": ["By Löwdin's projections, As's p orbital along the axis of Vzz holds 0.66 electrons, and the two across it 0.64 each on average. These counts move charge from anions to cations, so they compare only between sites with like neighbours, and to about 0.03 electron. In our tests an imbalance of under 0.2 electron followed the gradient poorly.", "Where the asymmetry is near 1, Vzz's sign and axis say little."]}, "run_times": {"this_property": ["r²SCAN single point with electric field gradients (28 atoms, 108 k-points): 12 s on 16 vCPUs (AMD EPYC).", "r²SCAN single point (28 atoms, 108 k-points): 19 s on 16 vCPUs (AMD EPYC).", "Together these used 8.3 vCPU-minutes."]}}